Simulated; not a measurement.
{"formula": "MnCo3Ge2", "space_group": "P-3m1", "property": "orbital make-up of the electronic states", "method": {"name": "r²SCAN, with Löwdin's projections of the states", "program": "our DFT code", "known_error": "In our tests on 61 crystals, our DFT code and VASP agreed within 0.05 eV on a centre and 1 point on a share nine times in ten, but another choice of orbitals often changes a share by 10 to 60% of itself, and typically moves a centre by 0.1 eV, or by 0.3 for an early metal's d and 0.7 for a metal's p."}, "notes": ["Our DFT code projects the states on free atoms' orbitals, made orthogonal by Löwdin's method, and our own script averages over energy, so counts and shares are approximate.", "A shell's centre is the mean energy of the middle 80% of its filled states, over all its element's atoms, and its marks are the means around their 10% and 90% points. Its count includes its share of the bonds, so a formally empty shell has one too.", "Energies are from the Fermi level, and states are counted down to −12 eV, or −17 for Ge 4s and Ge 4p. A shell may have gaps between its marks, so its centre is a mean and needn't be a level. Weight in a distant band can pull a mark far out, and the centre too.", "Densities of states are of both spins, and are converged to about 5%, except beside narrow peaks and in dips. Those at the Fermi level are averaged over about 0.1 eV, so beside a steep edge they take in its tail.", "The rest of the states lies in shells that aren't named, such as most elements' outer s, or in no orbital, as between the atoms. Most metals' empty p shells aren't projected on, so their neighbours' counts and shares take in part of that weight.", "The remaining notes are on the crystal's structure and ground state.", "r²SCAN puts the magnetic metals Cr, Fe and Co too low in energy beside many of their compounds, so one that has been made can seem unstable, most of all where that element is among its competing phases.", "r²SCAN can give a metal moments that are too large, or that the real one lacks, and can choose the wrong order."], "values": {"filled_shells": {"Mn 3d": {"electrons_per_atom": 5.8, "centre_eV": -2.57, "lower_mark_eV": -4.8, "upper_mark_eV": -1.0}, "Co 3d": {"electrons_per_atom": 8.0, "centre_eV": -2.11, "lower_mark_eV": -4.3, "upper_mark_eV": -0.9}, "Ge 4s": {"electrons_per_atom": 1.4, "centre_eV": -9.98, "lower_mark_eV": -12.1, "upper_mark_eV": -4.8}, "Ge 4p": {"electrons_per_atom": 3.1, "centre_eV": -4.8, "lower_mark_eV": -8.1, "upper_mark_eV": -1.7}}, "states_at_the_fermi_level_per_eV_per_atom": 0.3, "mean_states_per_eV_per_atom_in_ranges_from_the_fermi_level": {"−1.5 to 0 eV": 1.14, "−0.3 to 0 eV": 0.39, "0 to 0.3 eV": 0.25, "0 to 1.5 eV": 0.42}, "shares_at_the_fermi_level_percent": {"Co 3d": 50, "Ge 4p": 18, "Mn 3d": 16, "Ge 4s": 6, "the rest": 10}, "states_at_the_fermi_level_per_eV_per_atom_of_its_element": {"Mn 3d": 0.3, "Co 3d": 0.3, "Ge 4s": 0.054, "Ge 4p": 0.17}}, "structure": {"cell": {"a": 4.023, "c": 10.052}, "sites": [["Mn", "2d", "1/3", "2/3", 0.1664], ["Co", "2c", 0, 0, 0.2531], ["Co", "2d", "1/3", "2/3", 0.4207], ["Co", "2d", "1/3", "2/3", 0.9203], ["Ge", "1a", 0, 0, 0], ["Ge", "1b", 0, 0, 0.5], ["Ge", "2d", "1/3", "2/3", 0.6815]], "relaxed_in": "r²SCAN", "starting_structure": "a calculated one from the Alexandria database"}, "ground_state": {"method": "r²SCAN", "program": "our DFT code", "energy_above_hull_meV_per_atom": 52, "magnetic_order": "ferromagnetic"}, "notes_on_the_results": {"notes": ["Within 1.5 eV of the Fermi level the density of states, per eV and atom and averaged over about 0.1 eV, is highest (2.16) at the lower end of that range. Within 1.5 eV of the Fermi level it is lowest (0.17) at +0.90 eV."]}, "run_times": {"this_property": ["Our DFT code, r²SCAN single point with density of states (12 atoms, 400 k-points, 2,527-point k-mesh for the density of states, spin-polarised): 59 s on 16 vCPUs (AMD EPYC)."]}}